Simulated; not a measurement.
{"formula": "C26H28CoN4O12", "space_group": "P-1", "property": "effective masses", "method": {"name": "r²SCAN+rVV10 without spin–orbit coupling or phonons, as the bare bands' conductivity masses, averaged over each edge's carriers at 300 K", "program": "The DFT code and BoltzTraP2 26.3.1", "known_error": "We have no test on magnets or on bands as narrow as its electrons' and holes', whose masses depend strongly on the functional, and whose real carriers often hop as small polarons."}, "notes": ["A carrier's mass is the harmonic mean over directions.", "The distance to the next band is the least at one k-point, among the states within 0.1 eV of the edge.", "A density-of-states mass is that of one band with both spins which would hold as many carriers.", "The moments are held in their order, which a real crystal may have lost at 300 K. Another order, even of nearly the same energy, can halve or double a heavy mass.", "Values are capped at 50 mₑ. A heavier mass is only rough, and the interpolation's noise can make it far too light.", "Coordinates of k are in the reciprocal axes of the conventional cell.", "The remaining notes are on the crystal's structure and ground state.", "Without a U, the gap in r²SCAN+rVV10 of a compound with moments on an open d shell can be several times too narrow.", "r²SCAN+rVV10 can choose the wrong magnetic order, or give one to a crystal that really has none."], "caution": "Some of these results are doubtful; see the notes after them.", "values": {"electron_mass_mₑ": 21, "electron_masses_by_direction_mₑ": {"at 30° from [1−10]": 10, "at 20° from [111]": 25, "at 10° from [01−1]": "over 50"}, "electron_density_of_states_mass_mₑ": 11, "effective_density_of_conduction_states_at_300_K_per_cm3": 9.7e+20, "conduction_bottom_at": "zone-boundary point k = (0.5, 0, 0.5)", "distance_to_the_next_conduction_band_of_its_spin_eV": 0.0, "distance_to_the_conduction_bottom_of_the_other_spin_eV": 0.03, "hole_mass_mₑ": "over 50", "hole_masses_by_direction_mₑ": {"at 22° from [110]": "over 50", "at 5° from [1−10]": "over 50", "at 5° from the normal to the ab plane": "over 50"}, "hole_density_of_states_mass_mₑ": 10, "effective_density_of_valence_states_at_300_K_per_cm3": 8.4e+20, "valence_top_at": "zone-boundary point k = (0, 0, 0.5)", "distance_to_the_next_valence_band_of_its_spin_eV": 0.05, "distance_to_the_valence_top_of_the_other_spin_eV": 0.36}, "structure": {"cell": {"a": 6.313, "b": 9.459, "c": 11.977, "alpha": 76.34, "beta": 76.3, "gamma": 89.76}, "sites": [["N", "2i", 0.1058, 0.2177, 0.9559], ["N", "2i", 0.2616, 0.4203, 0.966], ["H", "2i", -0.0048, 0.4802, 0.4076], ["H", "2i", 0.0706, 0.8847, 0.288], ["H", "2i", 0.0944, 0.945, 0.6406], ["H", "2i", 0.127, 0.2785, 0.769], ["H", "2i", 0.1531, 0.2456, 0.1204], ["H", "2i", 0.1912, 0.7196, 0.3409], ["H", "2i", 0.323, 0.5334, 0.7821], ["H", "2i", 0.348, 0.9973, 0.0973], ["H", "2i", 0.3077, 0.4976, 0.1071], ["H", "2i", 0.3536, 0.8862, 0.2856], ["H", "2i", 0.3579, 0.9005, 0.0047], ["H", "2i", 0.331, 0.2497, 0.2739], ["H", "2i", 0.3585, 0.6292, 0.97], ["H", "2i", 0.4925, 0.7085, 0.4113], ["Co", "1a", 0, 0, 0], ["C", "2i", 0.1607, 0.3092, 0.8443], ["C", "2i", 0.1686, 0.2877, 0.0268], ["C", "2i", 0.1921, 0.8369, 0.3342], ["C", "2i", 0.2248, 0.3756, 0.4613], ["C", "2i", 0.2367, 0.8831, 0.6202], ["C", "2i", 0.2582, 0.4356, 0.849], ["C", "2i", 0.2779, 0.8337, 0.5164], ["C", "2i", 0.3314, 0.9044, 0.808], ["C", "2i", 0.3777, 0.854, 0.6951], ["C", "2i", 0.3785, 0.516, 0.012], ["C", "2i", 0.4042, 0.2797, 0.4337], ["C", "2i", 0.4404, 0.227, 0.3322], ["C", "2i", 0.4577, 0.7515, 0.4893], ["O", "2i", 0.1155, 0.4161, 0.3794], ["O", "2i", 0.1601, 0.971, 0.8325], ["O", "2i", 0.134, 0.868, 0.4481], ["O", "2i", 0.1866, 0.4173, 0.5541], ["O", "2i", 0.2635, 0.9274, 0.0747], ["O", "2i", 0.4667, 0.8735, 0.8722]], "relaxed_in": "r²SCAN+rVV10", "starting_structure": "a measured one from the Crystallography Open Database"}, "ground_state": {"method": "r²SCAN+rVV10", "program": "dft", "energy_above_hull_meV_per_atom": 190, "magnetic_order": "ferromagnetic", "kind_of_order_is_decided_in_this_method": false}, "notes_on_the_results": {"notes": ["Electrons, whose edge lies at the zone-boundary point k = (0.5, 0, 0.5): 10.5 mₑ at 30° from [1−10], 25.4 at 20° from [111] and 130 at 10° from [01−1], with a harmonic mean of 21.2. Their density-of-states mass, that of one band with both spins which would hold as many carriers as all their valleys do, is 11.5 mₑ. At the edge's own wavevector, the next band of its spin lies 0.07 eV higher. Among the states within 0.1 eV of the edge, that vertical distance falls to zero. The other spin's edge lies about 0.03 eV higher.", "Holes, whose edge lies at the zone-boundary point k = (0, 0, 0.5): 63 mₑ at 22° from [110], 190 at 5° from [1−10] and 900 at 5° from the normal to the ab plane, with a harmonic mean of 140. Their density-of-states mass, that of one band with both spins which would hold as many carriers as all their valleys do, is 10.4 mₑ. At the edge's own wavevector, the next band of its spin lies 0.07 eV lower. Among the states within 0.1 eV of the edge, that vertical distance falls to about 0.05 eV. The other spin's edge lies about 0.36 eV lower.", "HSE06 puts the valence top at Γ, so the holes' masses may differ from these.", "The gap of these bands, 1.77 eV, is well under HSE06's, 3.63, but HSE06 can overstate the gaps of such compounds, so either may be the nearer.", "The remaining notes are on the crystal's structure and ground state.", "Its volume ends 6% smaller than in the measured structure from which it began. The calculation leaves out thermal and zero-point expansion.", "The magnetic order is undecided, since the lowest states are too close to rank with confidence."]}, "run_times": {"this_property": ["r²SCAN+rVV10 single point with band energies, 6 runs (71 atoms, 72 k-points, spin-polarised): from 97 s (bands at 43 k-points) to 3.9 min (bands at 320 k-points) on 16 vCPUs (AMD EPYC), summing to 16 min.", "BoltzTraP2, band interpolation and Boltzmann transport (71 atoms, 8 bands, 415 irreducible k-points): 3 s on 4 vCPUs (AMD EPYC).", "Together these used 4.3 vCPU-hours."]}}